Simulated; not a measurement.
{"formula": "Ba2LaCu2CoO7", "space_group": "Pmmm", "property": "magnetic ground state among collinear orders", "method": {"name": "r²SCAN+U (U = 2.3 eV on Co)", "program": "dft", "known_error": "On oxides and halides with a U in our tests, it told rightly whether a magnet has a net moment or is an antiferromagnet in 158 of 184, missed measured ordered moments by 0.3 μB on average, and gave an order to 10 of 11 that really have none. Its competing phases and elements may have used any of our builds. Put on one zero, their energies agreed within 0.13 meV per atom in nine of ten, but about one magnetic run in fifty ended in another state."}, "notes": ["The moments are spins alone, and a site's is that within a sphere whose radius is about 0.4 of its atom's shortest bond.", "A label such as O4 counts that element's sites, in the structure's order.", "r²SCAN binds monovalent Cu in oxides too weakly against divalent Cu and the metal, by about 0.1 eV for each Cu atom in our test against measurement. So it makes Cu₂O unstable against CuO and Cu, though the real one is stable."], "caution": "Some of these results are doubtful; see the notes after them.", "values": {"magnetic_order": "antiferromagnetic", "kind_of_order_is_decided_in_this_method": true, "net_moment_μB_per_formula_unit": 0.0, "site_moments_μB": {"Cu": [0.51, -0.51], "Co": [1.75, -1.75], "O4": [0.06, -0.06]}, "list_of_orders": [{"order": "the ground state's order (spins opposed in all of the Co–Co pairs at 3.88 Å, all at 3.92 Å and all at 11.83 Å)", "energy_meV_per_magnetic_atom": -11.6}, {"order": "spins opposed in all of the Co–Co pairs at 3.88 Å, all at 3.92 Å and none at 11.83 Å", "energy_meV_per_magnetic_atom": -10.4}, {"order": "spins opposed in all of the Co–Co pairs at 3.88 Å, none at 3.92 Å and none at 11.83 Å (0.1 μB on Cu)", "energy_meV_per_magnetic_atom": -0.6}, {"order": "spins opposed in all of the Co–Co pairs at 3.88 Å, none at 3.92 Å and all at 11.83 Å (0.1 μB on Cu)", "energy_meV_per_magnetic_atom": -0.5}, {"order": "parallel spins (no moment on Cu)", "energy_meV_per_magnetic_atom": 0}]}, "structure": {"cell": {"a": 3.906, "b": 3.911, "c": 11.808}, "sites": [["Ba", "2q", 0, 0, 0.3171], ["La", "1a", 0, 0, 0], ["Cu", "2t", 0.5, 0.5, 0.1509], ["Co", "1h", 0.5, 0.5, 0.5], ["O", "1d", 0.5, 0, 0.5], ["O", "2r", 0, 0.5, 0.1351], ["O", "2s", 0.5, 0, 0.1335], ["O", "2t", 0.5, 0.5, 0.3477]], "relaxed_in": "r²SCAN+U (U = 2.3 eV on Co)", "starting_structure": "a calculated one from the Materials Project"}, "ground_state": {"method": "r²SCAN+U", "program": "dft", "energy_above_hull_meV_per_atom": 21}, "notes_on_the_results": {"notes": ["By their coarse meshes of k-points, the list's energies can be several meV off.", "Spins are opposed in all of the Cu–Cu pairs at 3.56 Å and in all of the Co–Co pairs at 3.91 Å. The pairs that O bridges at over 140° are Cu–O–Cu at 3.91 Å (168 to 169°), all opposed; Co–O–Co at 3.91 Å (180°), all opposed; and Co–O–Cu at 4.12 Å (180°), all opposed.", "This is the lowest state found from 18 collinear starts. The list's distances and energies, per Cu or Co atom, are from rougher runs with fewer k-points, on the structure relaxed from parallel spins. With the two compared states relaxed and with the full k-points, this state lies 22 meV per Cu or Co atom below parallel spins. The list leaves out further states, from −5.2 up.", "The electrons with a U may settle in several states, and this is the lowest that a search found in this cell. The orbitals with a U have less symmetry than the starting structure, and the atoms were free to follow. A run that starts from free atoms' orbitals, with high parallel spins, ends instead in a metal. That lies 6 meV per atom above the lowest state that a search of the orbitals finds, with both on a starting guess that a learned potential had relaxed and DFT hadn't.", "The crystal has moments on Cu, which has no U, and in our tests on such compounds so narrow a gap in r²SCAN+U was typically a seventh of HSE06's."]}}